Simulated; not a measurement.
{"material": "amorphous Nb₀.₉Al₀.₁O₂.₄ on Ge", "family": "amorphous insulators on silicon, germanium and other cubic channels", "design": {"channel": "Ge", "host": "Nb", "guest": "Al", "share": 0.1, "nitrogen": 0}, "what": "one periodic stack of amorphous Nb₀.₉Al₀.₁O₂.₄ and Ge(001), with two interfaces", "formula": "Al4Nb34Ge88O107", "method": "A stack is periodic, with two abrupt interfaces on Ge(001), and has no native oxide, interlayer, hydrogen or fixed charge. The insulator has just enough extra anions to take the electrons of the faces' cut bonds. The insulator was melted and quenched between the faces by the learned potential PET-MAD, with every mass set to 25 u, under restraints that keep the channel whole, its back bonds free of anions, the anions apart and the film unpolarised. Then r²SCAN relaxed it for up to about eight steps at one k-point, with the channel's inner planes held, and lined up the two sides by the potentials at their atoms. The insulator's edges are medians over 6 cells of the glass alone, which PET-MAD quenched and r²SCAN relaxed. They are from PBE0 with 1/ε∞ of exact exchange, in one snapshot of PET-MAD's zero-point and 300 K vibrations. The channel's edges are HSE06's at r²SCAN's lattice, with the valence edge raised as spin–orbit coupling raises r²SCAN's. The code is our DFT code, but for the channel's lattice and spin–orbit shift and the glass's ε∞, which are VASP's.", "check_against_measurements": {"summary": "This method failed its check, against internal photoemission from one group on 12 channels and photoemission from seven groups on silicon. Between channels, a change in the insulator's conduction edge over the channel's valence edge was 0.68 eV off (root mean square), where 0.5 was allowed and predicting no change gives 0.70. A change of insulator was 0.69 eV off for electrons, against 0.64, and 0.87 for holes, against 0.92. Without silica, both were about twice as far off as predicting no change. Against internal photoemission, the conduction edges of insulators other than silica lay 0.5 eV too low on silicon, on average, and 0.5 eV too high on germanium. Barriers for holes were 0.7 eV too high on average, and Al₂O₃'s and HfO₂'s on silicon 0.9 to 2.3 eV too high. Nine of the alloy channels weren't compared, SiGe among them. The channel's gap, which the barrier for electrons subtracts, is unchecked, as are the density, the permittivity and the bonds.", "properties": {}}, "caveats": ["The potential feels no long-range field, and it sets where the ions near the interface end up, and so the interface's dipole. Melting eight pairs again in r²SCAN moved their mean barriers by up to 0.7 eV, and the standard errors leave that out.", "A stack has a gap if r²SCAN gives it over 0.3 eV at its one k-point. The others are averaged in, and the mean is unsound if they are the majority.", "By our own rule, a cell is partly crystallised if its cations' strongest Bragg peak is over half a perfect crystal's. Glassy ones have 0.15 to 0.4 of it, and some lie between.", "The hybrid's gaps of these glasses can miss those of real films by about 2 eV either way. Silica's is 9.9 eV against a measured 8.9 (Afanas'ev and Stesmans, 2000)."], "this_stack": {"electron_barrier_ev": 1.342, "hole_barrier_ev": 3.396, "r2scan_gap_at_one_k_point_ev": 0.473}, "mean_of_all_stacks": {"electron_barrier_ev": 1.015, "hole_barrier_ev": 3.721, "percent_with_a_gap": 70.0}, "partly_crystallised": false, "strongest_bragg_peak_of_the_cations": 0.211, "mean_atom_of_the_channel_faces": {"bonds_to_insulator_anions": 2.0, "bonds_to_insulator_cations": 0.0, "bonds_along_the_face": 0.0, "share_with_under_four_bonds": 0.062}, "largest_force_left_ev_angstrom": 0.083, "quench_ps": 14.4, "structure_from_learned_potential": {"lattice_angstrom": [[11.361, 0.0, 0.0], [0.0, 11.361, 0.0], [0.0, 0.0, 36.051]], "sites_fractional": [["Ge", 0.9681, 0.985, 0.3969], ["Ge", 0.2722, 0.2806, 0.3902], ["Ge", 0.0172, 0.5526, 0.4047], ["Ge", 0.2498, 0.7366, 0.3914], ["Ge", 0.5423, 0.0222, 0.396], ["Ge", 0.7399, 0.2435, 0.3987], ["Ge", 0.4726, 0.4947, 0.394], ["Ge", 0.7614, 0.783, 0.3896], ["Ge", 0.1083, 0.388, 0.3608], ["Ge", 0.3819, 0.1227, 0.3587], ["Ge", 0.1222, 0.8805, 0.3586], ["Ge", 0.3742, 0.6251, 0.3497], ["Ge", 0.6236, 0.378, 0.3587], ["Ge", 0.868, 0.1295, 0.3558], ["Ge", 0.6298, 0.8902, 0.3493], ["Ge", 0.8767, 0.6326, 0.3571], ["Ge", 0.9997, 0.2515, 0.3181], ["Ge", 0.2502, 0.0011, 0.3182], ["Ge", 0.0036, 0.7534, 0.3165], ["Ge", 0.2437, 0.4963, 0.3156], ["Ge", 0.5018, 0.2533, 0.317], ["Ge", 0.7575, 0.008, 0.3125], ["Ge", 0.5033, 0.7537, 0.3145], ["Ge", 0.7506, 0.5012, 0.3182], ["Ge", 0.125, 0.125, 0.2757], ["Ge", 0.375, 0.375, 0.2757], ["Ge", 0.125, 0.625, 0.2757], ["Ge", 0.375, 0.875, 0.2757], ["Ge", 0.625, 0.125, 0.2757], ["Ge", 0.875, 0.375, 0.2757], ["Ge", 0.625, 0.625, 0.2757], ["Ge", 0.875, 0.875, 0.2757], ["Ge", 0.0, 0.0, 0.2364], ["Ge", 0.25, 0.25, 0.2364], ["Ge", 0.0, 0.5, 0.2364], ["Ge", 0.25, 0.75, 0.2364], ["Ge", 0.5, 0.0, 0.2364], ["Ge", 0.75, 0.25, 0.2364], ["Ge", 0.5, 0.5, 0.2364], ["Ge", 0.75, 0.75, 0.2364], ["Ge", 0.125, 0.375, 0.197], ["Ge", 0.375, 0.125, 0.197], ["Ge", 0.125, 0.875, 0.197], ["Ge", 0.375, 0.625, 0.197], ["Ge", 0.625, 0.375, 0.197], ["Ge", 0.875, 0.125, 0.197], ["Ge", 0.625, 0.875, 0.197], ["Ge", 0.875, 0.625, 0.197], ["Ge", 0.0, 0.25, 0.1576], ["Ge", 0.25, 0.0, 0.1576], ["Ge", 0.0, 0.75, 0.1576], ["Ge", 0.25, 0.5, 0.1576], ["Ge", 0.5, 0.25, 0.1576], ["Ge", 0.75, 0.0, 0.1576], ["Ge", 0.5, 0.75, 0.1576], ["Ge", 0.75, 0.5, 0.1576], ["Ge", 0.125, 0.125, 0.1182], ["Ge", 0.375, 0.375, 0.1182], ["Ge", 0.125, 0.625, 0.1182], ["Ge", 0.375, 0.875, 0.1182], ["Ge", 0.625, 0.125, 0.1182], ["Ge", 0.875, 0.375, 0.1182], ["Ge", 0.625, 0.625, 0.1182], ["Ge", 0.875, 0.875, 0.1182], ["Ge", 0.0048, 0.9965, 0.0794], ["Ge", 0.246, 0.2545, 0.0799], ["Ge", 0.9969, 0.5007, 0.0776], ["Ge", 0.2535, 0.7478, 0.0779], ["Ge", 0.5017, 0.9977, 0.0771], ["Ge", 0.7493, 0.2514, 0.0777], ["Ge", 0.5077, 0.492, 0.0799], ["Ge", 0.7509, 0.7483, 0.0778], ["Ge", 0.1231, 0.3769, 0.0389], ["Ge", 0.3723, 0.131, 0.0427], ["Ge", 0.1271, 0.8711, 0.0389], ["Ge", 0.3832, 0.616, 0.0424], ["Ge", 0.6347, 0.3824, 0.0367], ["Ge", 0.8836, 0.1281, 0.0419], ["Ge", 0.6306, 0.8742, 0.0364], ["Ge", 0.8604, 0.6095, 0.0377], ["Ge", 0.0121, 0.2406, 0.9992], ["Ge", 0.2273, 0.0308, 0.0044], ["Ge", 0.9814, 0.7515, 0.0045], ["Ge", 0.2764, 0.4768, 0.0025], ["Ge", 0.4847, 0.2663, 0.0036], ["Ge", 0.7908, 0.9818, 0.002], ["Ge", 0.5259, 0.7143, 0.0029], ["Ge", 0.7307, 0.5105, 0.9846], ["Nb", 0.4381, 0.6663, 0.8572], ["O", 0.0526, 0.5361, 0.5841], ["O", 0.7632, 0.4045, 0.5764], ["O", 0.9429, 0.02, 0.8342], ["O", 0.8638, 0.8772, 0.4126], ["O", 0.7814, 0.0004, 0.8801], ["O", 0.5383, 0.7534, 0.4944], ["O", 0.3427, 0.7739, 0.4288], ["O", 0.2128, 0.1342, 0.7728], ["O", 0.5201, 0.9211, 0.4324], ["O", 0.7454, 0.1521, 0.7421], ["Nb", 0.4953, 0.1665, 0.9138], ["Nb", 0.6888, 0.556, 0.6119], ["O", 0.9786, 0.1962, 0.7859], ["O", 0.7779, 0.6179, 0.8301], ["O", 0.0227, 0.0413, 0.4391], ["O", 0.8548, 0.5893, 0.5983], ["O", 0.9507, 0.2993, 0.9586], ["Nb", 0.8162, 0.7158, 0.6947], ["O", 0.6988, 0.6634, 0.6486], ["Nb", 0.3907, 0.8848, 0.9322], ["O", 0.0801, 0.0969, 0.7102], ["O", 0.2501, 0.8664, 0.905], ["O", 0.1107, 0.8621, 0.689], ["O", 0.4614, 0.759, 0.8969], ["O", 0.6037, 0.2268, 0.6075], ["O", 0.7173, 0.9095, 0.5421], ["Nb", 0.3147, 0.4281, 0.917], ["O", 0.6599, 0.7322, 0.423], ["O", 0.9093, 0.3236, 0.729], ["Al", 0.9126, 0.4641, 0.5696], ["O", 0.8075, 0.7132, 0.4984], ["O", 0.9438, 0.7075, 0.6608], ["O", 0.2143, 0.5258, 0.6578], ["O", 0.8143, 0.0533, 0.9582], ["O", 0.0629, 0.1061, 0.5267], ["O", 0.7055, 0.6872, 0.7541], ["O", 0.5334, 0.1828, 0.9652], ["O", 0.7948, 0.5521, 0.7082], ["O", 0.3072, 0.9877, 0.9651], ["O", 0.972, 0.4764, 0.902], ["Nb", 0.9587, 0.6383, 0.9163], ["O", 0.6616, 0.6631, 0.5643], ["O", 0.4308, 0.779, 0.9699], ["O", 0.0269, 0.6949, 0.9615], ["Nb", 0.081, 0.982, 0.4858], ["Al", 0.1685, 0.5164, 0.5518], ["O", 0.7902, 0.4037, 0.7934], ["Nb", 0.1355, 0.6991, 0.6767], ["O", 0.0142, 0.8065, 0.834], ["O", 0.5178, 0.7565, 0.8193], ["O", 0.1683, 0.9974, 0.8504], ["O", 0.8516, 0.21, 0.895], ["Nb", 0.8272, 0.2529, 0.7751], ["O", 0.599, 0.0695, 0.6831], ["Nb", 0.9088, 0.0496, 0.9155], ["O", 0.3488, 0.1261, 0.891], ["O", 0.3314, 0.5387, 0.8806], ["Nb", 0.3759, 0.5195, 0.6206], ["O", 0.8546, 0.7316, 0.8889], ["O", 0.4129, 0.6528, 0.6471], ["Nb", 0.1947, 0.1987, 0.7266], ["O", 0.3704, 0.3831, 0.41], ["Nb", 0.9833, 0.7027, 0.6001], ["O", 0.4589, 0.8744, 0.6714], ["Nb", 0.6185, 0.8, 0.7795], ["O", 0.6345, 0.1325, 0.4149], ["O", 0.7511, 0.8483, 0.8175], ["Nb", 0.5051, 0.7542, 0.4434], ["O", 0.9207, 0.5243, 0.5243], ["O", 0.6403, 0.9529, 0.7607], ["O", 0.1333, 0.7246, 0.6239], ["O", 0.4902, 0.7823, 0.7446], ["O", 0.5271, 0.583, 0.7085], ["Al", 0.5157, 0.9983, 0.6484], ["O", 0.2794, 0.7371, 0.8391], ["Nb", 0.1595, 0.8129, 0.863], ["Nb", 0.6812, 0.7555, 0.524], ["O", 0.7579, 0.1812, 0.8167], ["O", 0.7191, 0.3782, 0.9555], ["O", 0.753, 0.4095, 0.877], ["Nb", 0.3008, 0.2087, 0.6422], ["O", 0.1564, 0.281, 0.6658], ["O", 0.4003, 0.0844, 0.6314], ["Nb", 0.0979, 0.2328, 0.5595], ["O", 0.3739, 0.3505, 0.6348], ["O", 0.6752, 0.3703, 0.7208], ["O", 0.992, 0.744, 0.5526], ["O", 0.1312, 0.2151, 0.8397], ["Nb", 0.007, 0.9414, 0.7204], ["O", 0.0649, 0.1182, 0.9151], ["Nb", 0.7479, 0.2684, 0.6088], ["O", 0.1404, 0.6027, 0.5125], ["Nb", 0.8187, 0.3665, 0.6888], ["O", 0.1953, 0.1851, 0.5991], ["O", 0.8112, 0.2321, 0.6592], ["O", 0.8352, 0.5525, 0.9482], ["O", 0.9664, 0.3096, 0.5766], ["O", 0.1213, 0.1326, 0.9873], ["O", 0.87, 0.0069, 0.6997], ["O", 0.9766, 0.911, 0.9025], ["Nb", 0.0725, 0.0756, 0.8077], ["O", 0.2082, 0.314, 0.9047], ["Al", 0.7498, 0.1462, 0.8624], ["O", 0.8734, 0.8516, 0.6063], ["O", 0.1621, 0.3633, 0.7321], ["O", 0.3758, 0.3654, 0.9836], ["O", 0.1554, 0.625, 0.408], ["Nb", 0.108, 0.4311, 0.6857], ["O", 0.9169, 0.7961, 0.7282], ["O", 0.4489, 0.333, 0.9125], ["O", 0.4871, 0.5865, 0.4332], ["O", 0.8143, 0.1118, 0.5902], ["O", 0.5864, 0.5022, 0.7862], ["O", 0.2451, 0.5214, 0.9564], ["O", 0.6104, 0.1777, 0.8798], ["Nb", 0.6423, 0.5223, 0.7386], ["O", 0.0982, 0.6838, 0.8904], ["O", 0.9725, 0.5852, 0.4503], ["O", 0.6253, 0.9503, 0.617], ["O", 0.6119, 0.6116, 0.9773], ["Nb", 0.9894, 0.6493, 0.4991], ["O", 0.7099, 0.8443, 0.6956], ["O", 0.1721, 0.3617, 0.5399], ["O", 0.0745, 0.5889, 0.709], ["O", 0.824, 0.3163, 0.4288], ["Nb", 0.6986, 0.4911, 0.8319], ["Nb", 0.7071, 0.0124, 0.7154], ["O", 0.2305, 0.9768, 0.4803], ["O", 0.9588, 0.4331, 0.6643], ["Nb", 0.1854, 0.1515, 0.882], ["Nb", 0.7619, 0.9574, 0.5906], ["O", 0.5281, 0.5069, 0.602], ["O", 0.7163, 0.424, 0.6437], ["O", 0.8822, 0.8622, 0.9897], ["O", 0.0555, 0.9557, 0.7701], ["Nb", 0.4398, 0.7352, 0.6959], ["O", 0.5526, 0.5502, 0.8573], ["O", 0.2811, 0.7177, 0.7045], ["O", 0.3249, 0.1704, 0.6958], ["Nb", 0.8463, 0.3756, 0.9201], ["Nb", 0.8681, 0.8632, 0.8517], ["O", 0.296, 0.5459, 0.5776], ["O", 0.5085, 0.991, 0.9216], ["O", 0.0299, 0.8267, 0.4873]]}, "structure_after_r2scan": {"lattice_angstrom": [[11.361, 0.0, 0.0], [0.0, 11.361, 0.0], [0.0, 0.0, 36.051]], "sites_fractional": [["Ge", 0.9728, 0.98, 0.3941], ["Ge", 0.2787, 0.2871, 0.3831], ["Ge", 0.0149, 0.5499, 0.4011], ["Ge", 0.2468, 0.7314, 0.389], ["Ge", 0.5434, 0.0221, 0.3938], ["Ge", 0.7415, 0.2411, 0.3975], ["Ge", 0.4761, 0.4957, 0.3903], ["Ge", 0.761, 0.7832, 0.3877], ["Ge", 0.1043, 0.386, 0.3596], ["Ge", 0.3834, 0.12, 0.3569], ["Ge", 0.1239, 0.8774, 0.3572], ["Ge", 0.3728, 0.6241, 0.3478], ["Ge", 0.6268, 0.3757, 0.3583], ["Ge", 0.8696, 0.1277, 0.356], ["Ge", 0.6302, 0.8903, 0.348], ["Ge", 0.8733, 0.6312, 0.3559], ["Ge", 0.9985, 0.2487, 0.3167], ["Ge", 0.2501, 0.0001, 0.3167], ["Ge", 0.0024, 0.7518, 0.3157], ["Ge", 0.2425, 0.4942, 0.3144], ["Ge", 0.5032, 0.2548, 0.3162], ["Ge", 0.7593, 0.0088, 0.3119], ["Ge", 0.5031, 0.7537, 0.3135], ["Ge", 0.7495, 0.4992, 0.3168], ["Ge", 0.125, 0.125, 0.2757], ["Ge", 0.375, 0.375, 0.2757], ["Ge", 0.125, 0.625, 0.2757], ["Ge", 0.375, 0.875, 0.2757], ["Ge", 0.625, 0.125, 0.2757], ["Ge", 0.875, 0.375, 0.2757], ["Ge", 0.625, 0.625, 0.2757], ["Ge", 0.875, 0.875, 0.2757], ["Ge", 0.0, 0.0, 0.2364], ["Ge", 0.25, 0.25, 0.2364], ["Ge", 0.0, 0.5, 0.2364], ["Ge", 0.25, 0.75, 0.2364], ["Ge", 0.5, 0.0, 0.2364], ["Ge", 0.75, 0.25, 0.2364], ["Ge", 0.5, 0.5, 0.2364], ["Ge", 0.75, 0.75, 0.2364], ["Ge", 0.125, 0.375, 0.197], ["Ge", 0.375, 0.125, 0.197], ["Ge", 0.125, 0.875, 0.197], ["Ge", 0.375, 0.625, 0.197], ["Ge", 0.625, 0.375, 0.197], ["Ge", 0.875, 0.125, 0.197], ["Ge", 0.625, 0.875, 0.197], ["Ge", 0.875, 0.625, 0.197], ["Ge", 0.0, 0.25, 0.1576], ["Ge", 0.25, 0.0, 0.1576], ["Ge", 0.0, 0.75, 0.1576], ["Ge", 0.25, 0.5, 0.1576], ["Ge", 0.5, 0.25, 0.1576], ["Ge", 0.75, 0.0, 0.1576], ["Ge", 0.5, 0.75, 0.1576], ["Ge", 0.75, 0.5, 0.1576], ["Ge", 0.125, 0.125, 0.1182], ["Ge", 0.375, 0.375, 0.1182], ["Ge", 0.125, 0.625, 0.1182], ["Ge", 0.375, 0.875, 0.1182], ["Ge", 0.625, 0.125, 0.1182], ["Ge", 0.875, 0.375, 0.1182], ["Ge", 0.625, 0.625, 0.1182], ["Ge", 0.875, 0.875, 0.1182], ["Ge", 0.0035, 0.9973, 0.0794], ["Ge", 0.2453, 0.255, 0.0799], ["Ge", 0.9955, 0.5019, 0.0778], ["Ge", 0.2518, 0.749, 0.0781], ["Ge", 0.5007, 0.9967, 0.0782], ["Ge", 0.7487, 0.2519, 0.0781], ["Ge", 0.505, 0.4936, 0.0793], ["Ge", 0.7501, 0.7483, 0.0778], ["Ge", 0.1202, 0.3778, 0.0382], ["Ge", 0.3694, 0.1259, 0.0433], ["Ge", 0.1245, 0.871, 0.0382], ["Ge", 0.3781, 0.6168, 0.0411], ["Ge", 0.6316, 0.3789, 0.0363], ["Ge", 0.8801, 0.1276, 0.0415], ["Ge", 0.6265, 0.8738, 0.0365], ["Ge", 0.8589, 0.6098, 0.0372], ["Ge", 0.0089, 0.2391, 0.9992], ["Ge", 0.2214, 0.0325, 0.0048], ["Ge", 0.9777, 0.7527, 0.0046], ["Ge", 0.2751, 0.4737, 0.0014], ["Ge", 0.4808, 0.2604, 0.0052], ["Ge", 0.7874, 0.9789, 0.0031], ["Ge", 0.5214, 0.7165, 0.0029], ["Ge", 0.7242, 0.5111, 0.9862], ["Nb", 0.4287, 0.6654, 0.8561], ["O", 0.0395, 0.5142, 0.582], ["O", 0.7484, 0.3895, 0.574], ["O", 0.9255, 0.0093, 0.8293], ["O", 0.8669, 0.8748, 0.4096], ["O", 0.7717, 0.0033, 0.8787], ["O", 0.532, 0.749, 0.4922], ["O", 0.3405, 0.7663, 0.4265], ["O", 0.1959, 0.1159, 0.7692], ["O", 0.5111, 0.9211, 0.4295], ["O", 0.7192, 0.1395, 0.7421], ["Nb", 0.4782, 0.1671, 0.9132], ["Nb", 0.6743, 0.5396, 0.6082], ["O", 0.9562, 0.1786, 0.7801], ["O", 0.7749, 0.6008, 0.8284], ["O", 0.0338, 0.0267, 0.4367], ["O", 0.8423, 0.5715, 0.5957], ["O", 0.9426, 0.2988, 0.9589], ["Nb", 0.8, 0.6949, 0.6922], ["O", 0.6858, 0.6458, 0.6456], ["Nb", 0.3783, 0.8846, 0.9321], ["O", 0.0723, 0.0697, 0.7049], ["O", 0.2356, 0.8661, 0.9059], ["O", 0.0971, 0.8361, 0.6882], ["O", 0.4466, 0.7582, 0.8957], ["O", 0.5895, 0.2115, 0.6027], ["O", 0.7096, 0.8936, 0.5405], ["Nb", 0.2917, 0.4302, 0.9104], ["O", 0.6613, 0.7398, 0.4226], ["O", 0.8874, 0.3116, 0.7266], ["Al", 0.899, 0.4461, 0.5668], ["O", 0.798, 0.697, 0.4964], ["O", 0.9275, 0.6869, 0.6588], ["O", 0.199, 0.4997, 0.6549], ["O", 0.8007, 0.0498, 0.9585], ["O", 0.0528, 0.0874, 0.5237], ["O", 0.6959, 0.6702, 0.7526], ["O", 0.5209, 0.1854, 0.9633], ["O", 0.7784, 0.5321, 0.7062], ["O", 0.3021, 0.9901, 0.9652], ["O", 0.9615, 0.4764, 0.9016], ["Nb", 0.9487, 0.6382, 0.9165], ["O", 0.6489, 0.6466, 0.5617], ["O", 0.4272, 0.7802, 0.9689], ["O", 0.0197, 0.6954, 0.9609], ["Nb", 0.0765, 0.961, 0.4841], ["Al", 0.1553, 0.4957, 0.5498], ["O", 0.7576, 0.4002, 0.7863], ["Nb", 0.1231, 0.6757, 0.6751], ["O", 0.0015, 0.8007, 0.8341], ["O", 0.5041, 0.7542, 0.8176], ["O", 0.1518, 0.9952, 0.8485], ["O", 0.8407, 0.2071, 0.8962], ["Nb", 0.8034, 0.2435, 0.772], ["O", 0.5835, 0.0479, 0.6807], ["Nb", 0.8952, 0.0478, 0.9159], ["O", 0.3292, 0.1319, 0.8896], ["O", 0.3173, 0.5387, 0.8735], ["Nb", 0.3602, 0.4966, 0.6186], ["O", 0.8434, 0.7287, 0.8887], ["O", 0.3989, 0.6249, 0.6475], ["Nb", 0.1811, 0.1758, 0.722], ["O", 0.3734, 0.3829, 0.4058], ["Nb", 0.9706, 0.6837, 0.598], ["O", 0.4435, 0.8497, 0.6696], ["Nb", 0.6076, 0.784, 0.7779], ["O", 0.6341, 0.1313, 0.4133], ["O", 0.7405, 0.832, 0.8169], ["Nb", 0.5033, 0.7537, 0.4408], ["O", 0.9082, 0.5073, 0.5216], ["O", 0.63, 0.9361, 0.7596], ["O", 0.1205, 0.7022, 0.6227], ["O", 0.4805, 0.7645, 0.743], ["O", 0.5198, 0.566, 0.7095], ["Al", 0.5016, 0.9732, 0.6465], ["O", 0.2687, 0.7455, 0.8388], ["Nb", 0.1471, 0.8126, 0.8632], ["Nb", 0.6722, 0.741, 0.5217], ["O", 0.7483, 0.187, 0.8177], ["O", 0.7087, 0.3805, 0.9547], ["O", 0.7458, 0.3999, 0.8757], ["Nb", 0.2871, 0.1843, 0.6382], ["O", 0.1432, 0.2574, 0.662], ["O", 0.3884, 0.0609, 0.6283], ["Nb", 0.0833, 0.2129, 0.5567], ["O", 0.3588, 0.3271, 0.6301], ["O", 0.6526, 0.3533, 0.7191], ["O", 0.9845, 0.7239, 0.5507], ["O", 0.107, 0.2085, 0.8352], ["Nb", 0.9945, 0.9192, 0.7198], ["O", 0.0525, 0.1169, 0.9131], ["Nb", 0.7332, 0.2514, 0.6063], ["O", 0.1295, 0.5824, 0.5104], ["Nb", 0.7936, 0.3493, 0.6865], ["O", 0.1795, 0.1603, 0.5961], ["O", 0.7839, 0.2117, 0.658], ["O", 0.8298, 0.5488, 0.9487], ["O", 0.9502, 0.2896, 0.5732], ["O", 0.1168, 0.1321, 0.9856], ["O", 0.8558, 0.9946, 0.7026], ["O", 0.9646, 0.9116, 0.9009], ["Nb", 0.0557, 0.0701, 0.8043], ["O", 0.1849, 0.3178, 0.8971], ["Al", 0.7366, 0.1519, 0.8636], ["O", 0.8632, 0.8329, 0.6041], ["O", 0.1397, 0.3379, 0.7283], ["O", 0.3707, 0.3573, 0.9878], ["O", 0.1534, 0.6191, 0.4057], ["Nb", 0.0886, 0.4056, 0.6819], ["O", 0.9023, 0.7757, 0.7256], ["O", 0.4227, 0.335, 0.9116], ["O", 0.4952, 0.5859, 0.4294], ["O", 0.8008, 0.0932, 0.5896], ["O", 0.5629, 0.5021, 0.7878], ["O", 0.243, 0.5118, 0.9542], ["O", 0.5952, 0.1825, 0.8798], ["Nb", 0.6309, 0.5038, 0.7412], ["O", 0.088, 0.6796, 0.8895], ["O", 0.9678, 0.5694, 0.447], ["O", 0.6117, 0.9279, 0.615], ["O", 0.6095, 0.6162, 0.9774], ["Nb", 0.98, 0.6311, 0.4964], ["O", 0.6979, 0.8294, 0.6938], ["O", 0.1598, 0.3413, 0.5379], ["O", 0.0565, 0.5632, 0.7054], ["O", 0.8282, 0.3106, 0.4277], ["Nb", 0.6858, 0.4819, 0.8321], ["Nb", 0.6919, 0.9955, 0.7138], ["O", 0.2259, 0.9478, 0.4826], ["O", 0.9399, 0.4051, 0.6604], ["Nb", 0.1671, 0.1506, 0.8786], ["Nb", 0.7499, 0.939, 0.5894], ["O", 0.5135, 0.4901, 0.5999], ["O", 0.7006, 0.4068, 0.6408], ["O", 0.878, 0.8617, 0.9887], ["O", 0.0443, 0.9379, 0.7681], ["Nb", 0.4262, 0.7118, 0.6951], ["O", 0.5503, 0.5558, 0.8588], ["O", 0.2674, 0.6914, 0.704], ["O", 0.3143, 0.1514, 0.6921], ["Nb", 0.8378, 0.3761, 0.9213], ["Nb", 0.8558, 0.8599, 0.8509], ["O", 0.2818, 0.5289, 0.576], ["O", 0.4912, 0.9931, 0.9177], ["O", 0.0185, 0.8073, 0.485]]}, "definitions": "The barrier for holes is the channel's valence edge less the insulator's, and that for electrons is the insulator's conduction edge less the channel's. By our own rule, the glass's valence edge passes over one filled level for every 20 anions, which in oxides usually puts it 0.2 to 0.7 eV under the highest, and with nitrogen can put it further. Its conduction edge passes over up to as many empty levels that are spread over fewer than ten atoms.", "run_times": ["r²SCAN and HSE06 on the channel's crystal in our DFT code (8 atoms): 44 s on 16 vCPUs (Intel Xeon).", "melt, quench and vibrations of the glass with PET-MAD, 6 runs (102 atoms): 1,402 to 2,180 s each on 4 vCPUs (AMD EPYC).", "r²SCAN relaxation of the glass in our DFT code, 6 runs (102 atoms): 174 to 1,583 s each on 16 vCPUs (AMD EPYC, Intel Xeon).", "levels of the glass in our DFT code, once with HSE06 and twice with dielectric-dependent PBE0, 6 runs (102 atoms): 289 to 652 s each on 16 vCPUs (AMD EPYC, Intel Xeon).", "melt and quench of the insulator on the channel with PET-MAD, 10 runs (233 atoms): 970 to 1,464 s each on 16 vCPUs (AMD EPYC).", "r²SCAN relaxation of the stack in our DFT code, 10 runs (233 atoms): 379 to 1,025 s each on 16 vCPUs (AMD EPYC, Intel Xeon)."]}